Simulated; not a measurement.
{"formula": "NbS2", "space_group": "Cmcm", "property": "relaxed structure and formation energy", "method": {"name": "r²SCAN+rVV10", "program": "dft", "known_error": "On layered crystals in our tests, it missed measured formation enthalpies by 0.08 eV per atom and volumes by 1.9% on average. Its competing phases and elements may have used any of our builds. Put on one zero, their energies agreed within 0.13 meV per atom in nine of ten, but about one magnetic run in fifty ended in another state."}, "notes": ["A learned potential took the relaxation's first steps, and DFT finished it. No distortion of lower symmetry was looked for, except any that an order of spins or orbitals brings, so the crystal may be unstable against one.", "The hull is built from a list of measured and predicted phases of these elements, in the same method. Most of those were relaxed by a learned potential and then loosely by DFT, which in a few left the potential's cell as it was.", "In our tests the cohesive energies of 22 transition metals missed by 0.4 eV per atom on average, and a compound carries its elements' errors in proportion.", "A crystal with this formula and space group has been made, but this one began from another, predicted structure, and needn't have the same arrangement of atoms.", "The crystal's structure is within 0.1 Å of space group P6_3/mmc.", "The formation energy is relative to bcc Nb and orthorhombic S₈.", "Its gap is called direct or indirect in the zone of the magnetic cell, which is 4 times as large as the crystal's primitive cell and folds its bands.", "r²SCAN+rVV10 can choose the wrong magnetic order, or give one to a crystal that really has none."], "caution": "Some of these results are doubtful; see the notes after them.", "values": {"formation_energy_eV_per_atom": -1.226, "energy_above_hull_meV_per_atom": 0, "cohesive_energy_eV_per_atom": 5.53, "band_gap_eV": 0.06, "gap_is_direct": false, "least_direct_gap_eV": 0.24, "density_g_per_cm3": 4.44, "volume_Å3_per_atom": 19.57, "magnetic_order": "antiferromagnetic", "kind_of_order_is_decided_in_this_method": false, "net_moment_μB_per_formula_unit": 0.0, "dimensions_of_bonding": 2, "is_polar": false, "nearest_neighbours_Å": {"Nb–S": 2.47}, "neighbours": {"Nb": "6 S (2 at 2.47 and 4 at 2.48 Å) and 6 Nb at 3.34 Å [NbS₆ trigonal prism]", "S": "3 Nb (1 at 2.47 and 2 at 2.48 Å)"}, "lowest_mixture_of_other_formulas": [{"formula": "Nb25S48", "space_group": "Cm", "share_of_atoms": 0.901, "formation_energy_eV_per_atom": -1.252, "structure_is_from": "the Materials Project"}, {"formula": "NbS3", "space_group": "P2_1/m", "share_of_atoms": 0.099, "formation_energy_eV_per_atom": -0.973, "structure_is_from": "the Materials Project"}], "energy_above_that_mixture_meV_per_atom": -2}, "measured": ["Measured on NbS2 (2H, P63/mmc): band gap 0 eV (a metal, no gap).", "Measured on NbS2 (phase not stated): band gap 0 eV (a metal, no gap).", "Measured on NbS2 (P63/mmc): band gap 0 eV (a metal, no gap).", "Measured on NbS2 (phase not stated): cohesive energy 5.68 eV per atom.", "Measured on NbS2 (rhombohedral, R3m): density 4.4 g/cm³ (298 K).", "Measured on NbS2 (phase not stated): density 4.4 g/cm³.", "Measured on NbS2 (phase not stated): formation enthalpy -356 kJ/mol (298.15 K).", "Measured on NbS2 (phase not stated): formation enthalpy -356 kJ/mol, or -1.23 eV/atom (298.15 K)."], "structure": {"cell": {"a": 3.337, "b": 5.793, "c": 12.149}, "sites": [["Nb", "4c", 0, 0.0026, 0.25], ["S", "8f", 0, 0.3341, 0.1217]], "relaxed_in": "r²SCAN+rVV10", "before_relaxation": {"source": "a calculated one from the Alexandria database", "space_group": "P6_3/mmc", "cell": {"a": 3.356, "c": 14.422}, "sites": [["Nb", "2c", "1/3", "2/3", 0.25], ["S", "4e", 0, 0, 0.1413]]}}, "notes_on_the_results": {"notes": ["The crystal's relaxation began in space group P6_3/mmc with 6 atoms in the primitive cell, and didn't keep that symmetry.", "Through its 6 S, Nb shares edges with 6 Nb.", "The strongest bonds, judged by their lengths, form layers, and the shortest contact between those is S–S at 3.53 Å.", "Another structure of this formula, one from the Materials Project in space group R3m, lies 2 meV per atom above the crystal, which counts as a tie, and has nearly the same volume.", "The magnetic order is undecided, since the lowest states are too close to rank with confidence. DFT often gives a metal weak moments that the real one lacks, so this one's may not be real.", "Calculated moments can open a gap as narrow as this crystal's in one that is really a metal, as r²SCAN's do in TaSe₂, though a real gap may also be wider."]}, "run_times": {"relaxation_and_ground_state": ["The learned potential PET-MAD, first guess at the structure, which DFT may not use (6 atoms): 10 s on 4 vCPUs (Intel Xeon).", "r²SCAN+rVV10 single point, 10 runs (6 atoms): from 7 s (432 k-points, light settings) to 14 s (576 k-points, spin-polarised, light settings) on 4 vCPUs (AMD EPYC), summing to 98 s.", "r²SCAN+rVV10 single point, 16 runs (spin-polarised, light settings): from 7 s (12 atoms, 216 k-points) to 26 s (24 atoms, 144 k-points) on 16 vCPUs (AMD EPYC), summing to 2.9 min.", "r²SCAN+rVV10 relaxation, 19 runs (spin-polarised): from 6 s (6 atoms, 363 k-points, 2 steps) to 90 s (24 atoms, 256 k-points, 4 steps) on 16 vCPUs (AMD EPYC), summing to 7.9 min.", "r²SCAN+rVV10 single point with band energies, 2 runs (24 atoms, 256 k-points, spin-polarised): 27 s (bands at 15 k-points) and 55 s (bands at 131 k-points) on 16 vCPUs (AMD EPYC).", "Together these used 3.4 vCPU-hours."]}}